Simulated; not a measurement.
{"formula": "YSc12In3", "space_group": "P4/mmm", "property": "orbital make-up of the electronic states", "method": {"name": "r²SCAN, with Löwdin's projections of the states", "program": "our DFT code", "known_error": "In our tests on 61 crystals, our DFT code and VASP agreed within 0.05 eV on a centre and 1 point on a share nine times in ten, but another choice of orbitals often changes a share by 10 to 60% of itself, and typically moves a centre by 0.1 eV, or by 0.3 for an early metal's d and 0.7 for a metal's p."}, "notes": ["Our DFT code projects the states on free atoms' orbitals, made orthogonal by Löwdin's method, and our own script averages over energy, so counts and shares are approximate.", "A shell's centre is the mean energy of the middle 80% of its filled states, over all its element's atoms, and its marks are the means around their 10% and 90% points. Its count includes its share of the bonds, so a formally empty shell has one too.", "Energies are from the Fermi level, and states are counted down to −17 eV. A shell may have gaps between its marks, so its centre is a mean and needn't be a level. Weight in a distant band can pull a mark far out, and the centre too.", "Densities of states are of both spins, and are converged to about 5%, except beside narrow peaks and in dips. Those at the Fermi level are averaged over about 0.1 eV, so beside a steep edge they take in its tail.", "The rest of the states lies in shells that aren't named, such as most elements' outer s, or in no orbital, as between the atoms. Most metals' empty p shells aren't projected on, so their neighbours' counts and shares take in part of that weight.", "The d shells of Y and Sc are wide enough to take in part of the neighbours' states, so their weight in the filled states and at the Fermi level can be too high.", "These states are calculated without spin–orbit coupling, which would split In 5p.", "The remaining notes are on the crystal's structure and ground state.", "r²SCAN can give a metal moments that are too large, or that the real one lacks, and can choose the wrong order."], "caution": "The crystal's structure or ground state is in some doubt; see the notes after the results.", "values": {"filled_shells": {"Y 4d": {"electrons_per_atom": 2.5, "centre_eV": -0.96, "lower_mark_eV": -2.2, "upper_mark_eV": -0.2}, "Sc 3d": {"electrons_per_atom": 1.8, "centre_eV": -0.97, "lower_mark_eV": -2.8, "upper_mark_eV": -0.2}, "In 5s": {"electrons_per_atom": 1.3, "centre_eV": -5.84, "lower_mark_eV": -6.7, "upper_mark_eV": -3.5}, "In 5p": {"electrons_per_atom": 2.9, "centre_eV": -1.91, "lower_mark_eV": -3.6, "upper_mark_eV": -0.7}}, "states_at_the_fermi_level_per_eV_per_atom": 0.75, "mean_states_per_eV_per_atom_in_ranges_from_the_fermi_level": {"−1.5 to 0 eV": 1.06, "−0.3 to 0 eV": 0.92, "0 to 0.3 eV": 0.84, "0 to 1.5 eV": 1.23}, "shares_at_the_fermi_level_percent": {"Sc 3d": 74, "Y 4d": 8, "In 5p": 6, "the rest": 11}, "states_at_the_fermi_level_per_eV_per_atom_of_its_element": {"Y 4d": 1.02, "Sc 3d": 0.74, "In 5s": 0.008, "In 5p": 0.25}}, "structure": {"cell": {"a": 4.6, "c": 18.265}, "sites": [["Y", "1a", 0, 0, 0], ["Sc", "1c", 0.5, 0.5, 0], ["Sc", "1d", 0.5, 0.5, 0.5], ["Sc", "2h", 0.5, 0.5, 0.2585], ["Sc", "4i", 0, 0.5, 0.1332], ["Sc", "4i", 0, 0.5, 0.378], ["In", "1b", 0, 0, 0.5], ["In", "2g", 0, 0, 0.2556]], "relaxed_in": "r²SCAN", "starting_structure": "a calculated one from the Alexandria database"}, "ground_state": {"method": "r²SCAN", "program": "our DFT code", "energy_above_hull_meV_per_atom": 54, "magnetic_order": "antiferromagnetic", "kind_of_order_is_decided_in_this_method": false}, "notes_on_the_results": {"notes": ["Within 1.5 eV of the Fermi level the density of states, per eV and atom and averaged over about 0.1 eV, is highest (1.76) at +0.90 eV. Within 1.5 eV of the Fermi level it is lowest (0.68) at the lower end of that range.", "The remaining notes are on the crystal's structure and ground state.", "The magnetic order is undecided, since the lowest states are too close to rank with confidence."]}, "run_times": {"this_property": ["Our DFT code, r²SCAN single point with density of states (32 atoms, 192 k-points, 588-point k-mesh for the density of states, spin-polarised): 4.2 min on 16 vCPUs (AMD EPYC)."]}}